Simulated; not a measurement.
{"formula": "RbK2SbBr8", "space_group": "P-1", "property": "Bader charges", "method": {"name": "r²SCAN+rVV10, with Bader's analysis of the density", "program": "our DFT code", "known_error": "In our tests on over 100 crystals, our DFT code's and VASP's mean charges of an element differed by 0.01 e in the median, and by about 0.3 e at most, in perchlorates, where our DFT code's match a calculation with all the electrons."}, "notes": ["Sites are numbered by element in the order of the structure's list, and are given only where an element's atoms differ by 0.05 e or more.", "A Bader charge is not an oxidation state: in a salt it's usually smaller, and in an alloy it also counts how the atoms share the space.", "Our own script averages the atoms' charges, and gives any maximum of the density on a bond between two like atoms of a non-metal or metalloid to those atoms.", "The values leave out spin–orbit coupling."], "caution": "The crystal's structure or ground state is in some doubt; see the notes after the results.", "values": {"mean_charges_e": {"Rb": 0.87, "K": 0.85, "Sb": 1.7, "Br": -0.53}, "charges_of_unlike_sites_e": {"Br1": -0.5, "Br2": -0.54, "Br3": -0.69, "Br4": -0.42}, "mean_basin_volumes_Å3": {"Rb": 32.0, "K": 22.4, "Sb": 16.1, "Br": 39.5}}, "structure": {"cell": {"a": 6.269, "b": 7.271, "c": 9.909, "alpha": 86.08, "beta": 83.99, "gamma": 67.07}, "sites": [["Rb", "1a", 0, 0, 0], ["K", "2i", 0.1717, 0.4466, 0.2396], ["Sb", "1b", 0, 0, 0.5], ["Br", "2i", 0.2134, 0.2305, 0.5433], ["Br", "2i", 0.2553, 0.722, 0.6707], ["Br", "2i", 0.3075, 0.3106, 0.9365], ["Br", "2i", 0.2966, 0.8526, 0.2934]], "relaxed_in": "r²SCAN+rVV10", "starting_structure": "a calculated one from the Alexandria database"}, "ground_state": {"method": "r²SCAN+rVV10", "program": "our DFT code", "energy_above_hull_meV_per_atom": 74, "magnetic_order": "none"}, "notes_on_the_results": {"notes": ["The remaining notes are on the crystal's structure and ground state.", "At its size, the gap in r²SCAN+rVV10 is typically 20 to 40% too narrow, by our tests, and can be under half the real one."]}, "run_times": {"this_property": ["Our DFT code, r²SCAN+rVV10 single point with Bader charges (12 atoms, 105 k-points): 9 s on 16 vCPUs (AMD EPYC)."]}}